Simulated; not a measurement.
{"formula": "CsCrSnSe4", "space_group": "Pm", "property": "altermagnetism and spin splitting", "method": {"name": "r²SCAN+rVV10", "program": "dft", "known_error": "Its classing of a given order agreed with a second analysis for all 137 antiferromagnets in our tests, so it is as sure as the calculated order and structure."}, "notes": ["The values leave out spin–orbit coupling.", "The remaining notes are on the crystal's structure and ground state.", "Without a U, the gap in r²SCAN+rVV10 of a compound with moments on an open d shell can be several times too narrow.", "r²SCAN+rVV10 can choose the wrong magnetic order, or give one to a crystal that really has none."], "structure": {"cell": {"a": 6.485, "b": 3.845, "c": 8.824, "beta": 105.09}, "sites": [["Cs", "1a", 0, 0, 0], ["Cr", "1a", 0.1329, 0, 0.5044], ["Sn", "1b", 0.6348, 0.5, 0.5051], ["Se", "1a", 0.5135, 0, 0.6816], ["Se", "1a", 0.7506, 0, 0.3272], ["Se", "1b", 0.0431, 0.5, 0.6699], ["Se", "1b", 0.2276, 0.5, 0.3403]], "relaxed_in": "r²SCAN+rVV10", "starting_structure": "a calculated one, made by putting other elements into a structure from the Materials Project or the Crystallography Open Database and relaxing it with the learned potential PET-OMat"}, "values": {"is_altermagnet": false, "largest_spin_moment_within_a_sphere_μB": 2.91}, "ground_state": {"method": "r²SCAN+rVV10", "program": "dft", "energy_above_hull_meV_per_atom": 0, "magnetic_order": "antiferromagnetic"}, "notes_on_the_results": {"notes": ["In the calculated order, spins are parallel out to 3.85 Å, and opposed in all of the Cr–Cr pairs at 6.48 Å and in all at 7.54 Å. The real crystal's pattern can be another.", "It isn't an altermagnet, since a translation takes one spin's atoms to the other's, which makes the two spins' bands the same at every k-point. None of the orders that were searched is one."]}}